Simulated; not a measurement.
{"formula": "CdZn3S4", "space_group": "P-43m", "property": "point defect", "of": {"defect": "interstitial S"}, "method": {"name": "r²SCAN supercell at one k-point, searched from several starting structures in PBEsol, corrected for its size, and set against HSE06's band edges", "program": "VASP 6.6.1, with our DFT code for the band edges and the permittivity, and pydefect 0.10.1 for the correction", "known_error": "This sort of defect wasn't checked systematically, but donors' levels deeper than 0.1 eV were 0.4 eV from measured ones on average, and anion vacancies' 0.6 eV; formation energies were 0.5 eV off for Schottky and Frenkel pairs, nearly all in halides, and a like calculation of neutral oxygen vacancies was 0.8 eV off."}, "notes": ["The remaining notes are on the crystal's structure and ground state.", "The gap in r²SCAN is typically 20 to 30% too narrow, by our tests."], "caution": "Some of these results are doubtful; see the notes after them.", "values": {"host_band_gap_eV": 2.94, "stable_charges": [2, 1, 0], "transition_levels": [{"charges": "+2/+1", "above_valence_band_eV": 0.51, "below_conduction_band_eV": 2.43}, {"charges": "+1/0", "above_valence_band_eV": 0.68, "below_conduction_band_eV": 2.26}], "formation_energy_with_fermi_level_at_valence_band_top_eV": {"+2": 0.81, "+1": 1.32, "0": 2.0, "-1": 5.08, "-2": 8.17}, "formation_energy_with_fermi_level_in_mid_gap_eV": 2.0, "growth_for_these_energies": {"favours_the_defect": "most", "chemical_potentials_from_elements_at_0_K_eV": {"S": 0.0}, "in_equilibrium_with": ["the phases into which the crystal would decompose, in its place", "elemental S"]}, "opposite_growth": {"chemical_potentials_from_elements_at_0_K_eV": {"S": -1.62}, "in_equilibrium_with": ["the phases into which the crystal would decompose, in its place", "elemental Cd", "solid CdS from the Materials Project"], "adds_to_formation_energy_eV": 1.62}, "unpaired_electrons": {"+2": 0, "+1": 1, "0": 0}, "capture_of_a_carrier": {"charge_before": 1, "captures": "electron", "zero_phonon_line_eV": 2.26, "relaxation_energy_eV": 0.36, "mean_phonon_energy_meV": 41, "huang_rhys_factor": 8.8, "classical_barrier_to_nonradiative_capture_eV": 2.49, "emission_peak_if_radiative_eV": 1.9, "emission_width_at_300_K_eV": 0.35}}, "structure": {"cell": {"a": 5.511}, "sites": [["Cd", "1a", 0, 0, 0], ["Zn", "3c", 0, 0.5, 0.5], ["S", "4e", 0.2625, 0.2625, 0.2625]], "relaxed_in": "r²SCAN", "starting_structure": "a calculated one from the Materials Project"}, "ground_state": {"method": "r²SCAN", "program": "our DFT code", "energy_above_hull_meV_per_atom": 18, "magnetic_order": "none"}, "notes_on_the_results": {"notes": ["Charges from +2 to −2 were calculated, in a supercell of 48 atoms whose images lie 9.5 Å apart. There, at one mean-value k-point, away from Γ, VASP relaxed 18 defect structures with PBEsol, and then, with r²SCAN, the best at each charge that the defect held. A relaxation stops, often at its first step in the second functional, once it is predicted to gain under 4 meV more in the first or 8 meV in the second, and that gain is counted. One that runs out of steps may have up to 50 meV left. The size correction (after Kumagai and Oba) uses a static permittivity of 8.8.", "Aligned by the mean electrostatic potential, HSE06's valence-band top lies 0.44 eV below r²SCAN's, and its conduction-band bottom 0.20 eV above r²SCAN's, whose gap is 2.30 eV with the supercell's settings. Unless it is said below, a deep level stays put while those edges move, so its depth changes by that edge's shift.", "No negative state was found to be stable in the gap (though the crossing (0/−1) lies only 0.15 eV inside the conduction band).", "At a charge of 0, it has 1 S at 2.09 Å and 2 Zn at 2.29 to 2.41 Å, and one S atom has moved 1.2 Å away from it. At a charge of +1, with one unpaired electron and 71% of the atoms' spin on two S, it has 1 S at 1.99 Å and 1 Zn at 2.30 Å, and one S atom has moved 0.9 Å away from it. At a charge of +2, it has 2 S at 2.09 Å and 1 Zn at 2.35 Å, and one Zn atom has moved 1.3 Å away from it.", "At a charge of −2 it or the atoms near it can rearrange, but the best such structure that was found misses being stable by 0.29 eV where it comes nearest: it has 3 Zn at 2.26 to 2.50 Å and 2 Cd at 2.60 to 2.63 Å.", "These energies put the crystal 18 meV per atom above its competing phases of other formulas, which is within the functional's error, so it is taken as level with them, which narrows the chemical potentials' range or fixes them.", "At a charge of +1 the defect can capture an electron from the conduction-band bottom, which frees 2.26 eV. The atoms then move, by 3.5 amu^½ Å in mass-weighted distance, and give 0.36 eV to phonons, so the emission peaks at 1.90 eV. Of that relaxation, 0.13 eV is the correction for the cell's size, mostly for the ions' polarisation beyond it. The motion and its forces are only those within the cell. By the forces that set off that motion, the phonons' mean energy is 41 meV, and so the Huang–Rhys factor is 8.8. That makes the band 0.29 eV wide at half its height in the cold, and 0.35 eV at 300 K. The two states' parabolas cross 2.5 eV up, which is the classical barrier to capture without light. Any error in HSE06's gap passes into these energies. Stiff modes rule the phonons' mean energy, so the Huang–Rhys factor is a lower bound. In our tests in GaN, this method's emission peaks were 0.15 to 0.9 eV too low.", "Not every starting structure settled in the search for a distortion that traps a hole at a charge of −2, so a lower state at a charge of −1 may have been missed.", "These further numbers aren't settled. At a charge of −1 the search for a trapped hole found one that is bound by 3.06 eV, but without the hole that structure relaxes in PBEsol to 0.20 eV below the counted one at −2.", "The charge +1 is stable by only 0.08 eV, which is within this method's error, so it may not be stable at all. Each charge's spin was chosen at a k-point that splits degenerate levels, and in PBEsol unless another came close there, so a higher one may be the true one. Only its likeliest places were calculated, so a lower one may have been missed. Only the nearest neighbours are listed, so longer bonds may be left out. HSE06 often makes so wide a gap too narrow, by a few tenths of an eV or, in the widest, by over 2 eV, so levels may lie further from one edge or both than is given, and one just inside the true gap may be missed. The edges' error also passes into the formation energies of charged states, and of those with a shallow or localised carrier."]}, "run_times": {"this_property": ["Our DFT code, r²SCAN single point (8 atoms, 54 k-points): 9 s on 4 vCPUs (Intel Xeon).", "Our DFT code, HSE06 single point with band energies (8 atoms, 54 k-points, bands at 1 k-point): 18 s on 16 vCPUs (AMD EPYC).", "Our DFT code, r²SCAN single point with band energies (8 atoms, 108 k-points, bands at 4 k-points): 9 s on 4 vCPUs (AMD EPYC).", "Our DFT code, r²SCAN DFPT Γ-point phonons, permittivity and Born charges with their ground state (8 atoms, 5×5×5 k-mesh, further k-points of its own for the field's response): 16 s on 16 vCPUs (AMD EPYC).", "pydefect, finite-size charge corrections, 27 runs: 2 to 4 s each on 4 vCPUs, summing to 68 s.", "Its runs, timed or not, include those on the perfect crystal, and any on an element, but not those behind its hull of competing phases."]}}